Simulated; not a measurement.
{"formula": "Ag3TaS4", "space_group": "P-43m", "property": "Seebeck coefficient against doping and temperature", "of": {"carriers": "electrons"}, "method": {"name": "Boltzmann equation at a constant relaxation time, on HSE06's bands with spin–orbit coupling, as our own script fitted them to its levels and r²SCAN's", "program": "The DFT code and BoltzTraP2 26.3.1", "known_error": "In our only tests with gaps over 1 eV in r²SCAN, on three oxides and TiCoSb, whose gaps reach 2.2 eV, it fell short of all 14 measured coefficients, typically by a third."}, "notes": ["BoltzTraP2 interpolated the bands from 60 k-points that symmetry leaves distinct, and misses further points near the edges by about 2 meV.", "Each mass is that of one parabolic band with as many electrons and the same conductivity or Seebeck coefficient.", "While one sign of carrier conducts, the coefficient depends on how the relaxation time changes with energy, and not on its length. The second set of values has scattering in proportion to the density of states, which in doped crystals missed measurements by more, nearly always falling short, and sometimes had the wrong sign.", "The highest power factor is sought among the dopings of 10¹⁷ to 10²¹ per cm³ that give the coefficient the carriers' own sign, and leave the Fermi level within 0.5 eV of the gap.", "Doping only moves the Fermi level in the static crystal's bands, which is crude at 10²¹ per cm³. Phonon drag and polarons are left out, and whether the crystal can be so doped or so heated isn't calculated.", "The remaining notes are on the crystal's structure and ground state.", "r²SCAN+rVV10 puts Cu's and Ag's filled d levels too high, so such a compound's gap is typically 0.6 to 1.1 eV too narrow, and can close."], "structure": {"cell": {"a": 6.015}, "sites": [["Ag", "3c", 0, 0.5, 0.5], ["Ta", "1b", 0.5, 0.5, 0.5], ["S", "4e", 0.2762, 0.2762, 0.2762]], "relaxed_in": "r²SCAN+rVV10", "starting_structure": "a calculated one, made by putting other elements into a structure from the Materials Project or the Crystallography Open Database and relaxing it with the learned potential PET-OMat"}, "values": {"net_doping_per_cm3": [1e+18, 1e+19, 1e+20, 1e+21], "seebeck_coefficient_microvolt_per_K": {"300 K": [-461, -272, -150, -73], "600 K": [-638, -442, -262, -109], "900 K": [-709, -511, -317, -136]}, "seebeck_coefficient_with_scattering_by_density_of_states_microvolt_per_K": {"300 K": [-375, -185, -25, -31], "600 K": [-502, -306, -123, -26], "900 K": [-588, -390, -198, -48]}, "conductivity_over_relaxation_time_1e18_per_ohm_m_s": {"300 K": [0.037, 0.36, 2.8, 18], "600 K": [0.023, 0.23, 2.1, 15], "900 K": [0.016, 0.16, 1.5, 12]}, "fermi_level_above_the_conduction_band_bottom_eV": {"300 K": [-0.07, 0.0, 0.08, 0.2], "600 K": [-0.23, -0.11, 0.02, 0.18], "900 K": [-0.43, -0.25, -0.07, 0.14]}, "conductivity_mass_in_electron_masses": {"300 K": [0.76, 0.78, 0.99, 1.6], "600 K": [1.2, 1.2, 1.3, 1.9], "900 K": [1.8, 1.8, 1.9, 2.4]}, "seebeck_mass_in_electron_masses": {"300 K": [0.77, 0.81, 1.3, 2.5], "600 K": [1.5, 1.6, 1.7, 2.0], "900 K": [1.8, 1.8, 1.8, 1.8]}, "highest_power_factor_over_relaxation_time_1e10_W_per_m_K2_s": {"300 K": 12, "600 K": 21, "900 K": 24}, "doping_at_that_power_factor_per_cm3": {"300 K": 5e+20, "600 K": 5e+20, "900 K": 6e+20}, "seebeck_coefficient_at_that_power_factor_microvolt_per_K": {"300 K": -105, "600 K": -156, "900 K": -181}, "gap_of_these_bands_eV": 2.73}, "ground_state": {"method": "r²SCAN+rVV10", "program": "dft", "energy_above_hull_meV_per_atom": 34, "magnetic_order": "none"}, "notes_on_the_results": {"notes": ["The bands are r²SCAN's, corrected by a fit to HSE06's own levels at 34 k-points. Near the edges the fit misses a point that is left out of it by about 2 meV, on average.", "The bands have a gap of 2.73 eV, against a gap of 2.04 eV in r²SCAN with spin–orbit coupling.", "Within 0.3 eV of their bottom, the conduction bands have minima at Γ (one valley) and at X (3 valleys, 0.12 eV higher). Valleys with a barrier of under 15 meV between them count as one."]}, "run_times": {"this_property": ["r²SCAN single point, 2 runs (8 atoms): 7 s (54 k-points) and 8 s (256 k-points) on 4 vCPUs (AMD EPYC).", "r²SCAN single point with band energies, 3 runs (8 atoms, 54 k-points): from 7 s (bands at 6 k-points) to 11 s (bands at 4 k-points) on 4 vCPUs, summing to 26 s.", "r²SCAN+SOC single point with band energies, 2 runs (8 atoms, 54 k-points): 9 s (bands at 19 k-points) and 24 s (bands at 77 k-points) on 16 vCPUs (Intel Xeon).", "r²SCAN+SOC single point with band energies, 3 runs (8 atoms, 54 k-points): from 13 s (bands at 2 k-points) to 16 s (bands at 4 k-points) on 4 vCPUs (Intel Xeon), summing to 43 s.", "Gaussian-process model of a hybrid's correction to the bands, 3 runs: 1 s each on 4 vCPUs (Intel Xeon), summing to 3 s.", "HSE06+SOC single point with band energies, 2 runs (8 atoms, 3×3×3 k-mesh, light settings): 87 s (bands at 12 k-points) and 4.1 min (bands at 18 k-points) on 16 vCPUs (Intel Xeon).", "BoltzTraP2, band interpolation and Boltzmann transport (8 atoms, 18 bands, 60 irreducible k-points): 5 s on 4 vCPUs (Intel Xeon).", "BoltzTraP2, band interpolation and search for valleys (8 atoms, 18 bands, 60 irreducible k-points): 2 s on 4 vCPUs (Intel Xeon).", "Together these used 1.7 vCPU-hours."]}}